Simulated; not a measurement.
{"material": "amorphous As₃₉Ge₂₇Se₃₄", "family": "selector and phase-change alloys", "design": {"base": "As", "second": "Se", "second_percent": 34, "third": "Ge", "third_percent": 27, "fourth": null, "fourth_percent": 0}, "nominal_atomic_percent": {"As": 39.0, "Ge": 27.0, "Se": 34.0}, "method": "One cell of this glass, which learned potentials quenched from the melt and DFT then relaxed. One cell's values scatter about the glass's. The melts were cooled under a load, which was chosen to bring six trial glasses near their measured densities. So fast a quench leaves more disorder than a real glass has, and the composition may really crystallise or unmix. VASP then calculated the cells in r²SCAN+rVV10 at one k-point, without spin. A cell counts as relaxed if no force is over 0.15 eV/Å. A learned potential proposes how the ions follow a strain or a field, and directions in which it slides are pinned. That can leave one cell's modulus a fifth too high. The moduli are Voigt's averages, an upper bound. Neighbours are counted within 0.4 Å of the sum of their covalent radii but not across four-membered rings, and their means are over the atoms. The mean bond length averages each kind of bond's median. The formation energy is from the elements' crystals and molecules, whose runs had their own cutoff and k-meshes, with no correction. The electrons' responses are plain r²SCAN's. The spectrum is of independent electrons on a finer mesh, with the empty bands raised by HSE06's shift. Tauc's line is fitted where α is 100,000 to 400,000 per cm. The index is at 1550 nm, from that spectrum alone. The index leaves out the defects' absorption, below the Tauc gap or under 0.25 eV in r²SCAN. A nearly gapless cell's index can be a fifth from the others'.", "check_against_measurements": {"summary": "Against measurements on chalcogenide films and glasses, this method's mean error, and its root-mean-square error in a change, were: density 3% low and 4% (32 cases, and 1 with no value); Young's modulus 14% low and 20% (32 cases); index 7% high and 11% (18 cases); dielectric constant κ 4% high and 24% (8 cases, and 2 with no value); Tauc gap 22% low and 29% (27 cases). Over amorphous materials of all sorts, they were 1% high and 2% for 50 bond lengths, and 1% high and 13% for 53 coordination numbers. Between like materials the Tauc gap did no better than predicting no change. There were too few cases to judge dielectric constant κ. No formation energy or thermal conductivity was compared.", "properties": {"density": {"bar": "met", "least_change_taken_as_resolved": "10%"}, "Young's modulus": {"bar": "missed, with an error in a change of 20%, against a bar of 13% and 44% for predicting no change", "least_change_taken_as_resolved": "22%"}, "refractive index": {"bar": "missed, with an error in a change of 11%, against a bar of 3.5% and 22% for predicting no change", "least_change_taken_as_resolved": "13%"}, "mean bond length": {"bar": "missed, with an error in a change of 2.7% among films, against a bar of 2% and 22% for predicting no change", "least_change_taken_as_resolved": "4%"}, "mean coordination number": {"bar": "missed, with an error in a change of 13% (15% among films), against a bar of 10% and 69% for predicting no change", "least_change_taken_as_resolved": "17%"}}, "failed": {"Tauc gap, between like materials": "an error in a change of 29%, against a bar of 9% and 24% for predicting no change"}}, "atoms_in_the_cell": {"As": 38, "Ge": 26, "Se": 33}, "density_g_per_cm3": 4.74, "youngs_modulus_gpa": 27.761, "mean_coordination": 2.948, "mean_bond_length_angstrom": 2.463, "formation_energy_ev_per_atom": -0.03, "bulk_modulus_gpa": 23.052, "shear_modulus_gpa": 10.683, "failures": [], "structure_from_the_learned_potential": {"cubic_cell_side_angstrom": 13.757, "positions_angstrom": {"As": [[9.591, 10.45, 11.392], [8.908, 9.402, 5.377], [2.008, 8.127, 6.774], [7.149, 0.889, 0.275], [3.306, 10.491, 4.267], [4.595, 7.013, 8.373], [0.833, 3.771, 7.586], [13.5, 8.08, 12.525], [8.363, 8.708, 2.996], [6.844, 7.088, 7.246], [11.625, 10.954, 9.925], [10.541, 2.674, 0.203], [1.345, 9.071, 4.552], [9.202, 5.535, 9.176], [10.58, 10.244, 7.785], [12.306, 8.966, 6.567], [1.63, 10.646, 0.822], [13.366, 10.743, 5.18], [8.358, 11.783, 4.732], [2.125, 3.883, 5.486], [8.119, 3.38, 8.665], [12.946, 5.605, 7.245], [3.856, 9.344, 7.924], [13.533, 0.274, 12.936], [8.854, 1.833, 10.455], [7.619, 2.649, 1.998], [0.369, 9.288, 8.178], [9.328, 13.452, 13.479], [2.307, 12.08, 2.669], [11.835, 10.204, 3.326], [11.37, 13.333, 9.204], [10.774, 2.31, 7.115], [7.385, 4.934, 12.813], [5.747, 3.87, 9.261], [5.736, 0.057, 3.422], [2.98, 1.852, 6.555], [11.144, 12.46, 6.905], [7.44, 6.368, 3.005]], "Ge": [[13.038, 10.999, 1.346], [10.396, 12.35, 3.254], [13.685, 7.093, 9.087], [7.209, 2.521, 12.152], [5.296, 2.636, 3.163], [12.608, 3.796, 0.68], [10.481, 3.209, 11.62], [5.132, 6.805, 2.144], [11.299, 4.324, 8.497], [13.026, 6.265, 0.477], [0.753, 2.564, 3.953], [5.191, 2.569, 7.22], [0.764, 2.296, 0.215], [1.749, 12.509, 12.945], [5.553, 10.218, 1.019], [2.67, 5.528, 13.477], [8.986, 4.615, 1.105], [6.374, 9.146, 11.339], [4.314, 0.049, 5.436], [6.12, 6.002, 5.108], [3.024, 9.809, 10.359], [4.455, 12.596, 1.598], [2.701, 7.553, 11.695], [13.181, 1.772, 7.088], [10.514, 3.28, 4.805], [12.076, 6.474, 4.033]], "Se": [[9.278, 1.662, 3.517], [2.139, 1.974, 2.146], [5.89, 0.292, 7.258], [4.75, 4.859, 0.757], [6.526, 3.552, 5.381], [3.961, 6.481, 4.231], [9.484, 5.451, 11.596], [4.889, 10.959, 11.316], [3.792, 13.738, 13.354], [11.983, 9.815, 13.305], [1.341, 6.122, 1.678], [8.863, 13.05, 6.675], [8.212, 12.431, 11.565], [7.299, 9.035, 13.509], [11.233, 7.061, 1.793], [13.615, 0.661, 4.999], [1.855, 6.054, 9.973], [12.541, 3.89, 3.212], [12.559, 13.369, 1.281], [13.698, 0.147, 8.76], [2.914, 11.998, 6.089], [9.864, 5.559, 4.956], [3.825, 8.52, 1.045], [8.144, 9.355, 9.771], [5.207, 2.197, 10.885], [12.484, 3.493, 10.437], [6.744, 9.328, 6.441], [9.122, 11.607, 1.252], [5.215, 7.05, 10.794], [6.303, 9.853, 3.239], [1.455, 11.599, 10.731], [1.968, 3.483, 12.352], [12.002, 7.453, 10.776]]}}, "structure_relaxed_by_dft": {"cubic_cell_side_angstrom": 13.701, "positions_angstrom": {"As": [[9.627, 10.413, 11.32], [8.924, 9.232, 5.408], [2.007, 8.1, 6.774], [7.169, 0.858, 0.251], [3.282, 10.327, 4.242], [4.489, 7.031, 8.368], [0.861, 3.806, 7.549], [13.462, 8.252, 12.447], [8.375, 8.6, 3.018], [6.751, 6.958, 7.28], [11.685, 10.938, 9.898], [10.506, 2.734, 0.132], [1.278, 8.946, 4.532], [9.113, 5.626, 9.061], [10.586, 10.257, 7.788], [12.301, 8.951, 6.585], [1.574, 10.542, 0.788], [13.341, 10.71, 5.188], [8.305, 11.62, 4.808], [2.082, 3.921, 5.422], [8.028, 3.44, 8.599], [12.961, 5.679, 7.167], [3.89, 9.368, 7.825], [13.386, 0.208, 12.916], [8.755, 1.921, 10.38], [7.583, 2.587, 1.992], [0.402, 9.31, 8.189], [9.417, 13.426, 13.508], [2.306, 11.939, 2.642], [11.751, 10.12, 3.395], [11.353, 13.353, 9.238], [10.705, 2.375, 7.046], [7.216, 4.931, 12.784], [5.606, 3.842, 9.195], [5.764, 13.594, 3.443], [2.896, 1.833, 6.473], [11.039, 12.51, 6.916], [7.52, 6.24, 3.139]], "Ge": [[12.941, 10.963, 1.43], [10.37, 12.321, 3.446], [13.647, 7.11, 9.099], [7.1, 2.541, 12.095], [5.258, 2.519, 3.169], [12.598, 3.859, 0.51], [10.397, 3.326, 11.517], [5.227, 6.705, 2.115], [11.237, 4.429, 8.365], [13.125, 6.304, 0.397], [0.709, 2.582, 3.905], [5.111, 2.491, 7.178], [0.746, 2.247, 0.166], [1.724, 12.449, 12.904], [5.589, 10.14, 0.992], [2.79, 5.391, 13.354], [8.89, 4.589, 1.054], [6.382, 9.205, 11.234], [4.246, 13.686, 5.386], [6.033, 5.917, 5.143], [2.997, 9.814, 10.259], [4.459, 12.463, 1.606], [2.716, 7.689, 11.764], [13.106, 1.827, 7.064], [10.443, 3.276, 4.704], [12.122, 6.411, 3.894]], "Se": [[9.244, 1.547, 3.479], [2.063, 1.841, 2.123], [5.678, 0.187, 7.336], [4.865, 4.628, 0.838], [6.493, 3.437, 5.36], [3.939, 6.425, 4.137], [9.369, 5.54, 11.482], [4.903, 11.008, 11.169], [3.77, 13.679, 13.37], [11.817, 9.794, 13.332], [1.423, 5.923, 1.688], [8.711, 12.948, 6.769], [8.318, 12.445, 11.556], [7.341, 9.052, 13.385], [11.217, 6.939, 1.674], [13.476, 0.706, 4.975], [1.769, 6.079, 10.128], [12.459, 3.823, 3.087], [12.537, 13.348, 1.413], [13.669, 0.218, 8.742], [2.811, 11.899, 6.021], [9.858, 5.588, 4.943], [3.896, 8.404, 0.967], [8.156, 9.402, 9.664], [5.149, 2.095, 10.75], [12.4, 3.588, 10.304], [6.702, 9.164, 6.37], [8.995, 11.697, 1.432], [5.195, 7.119, 10.768], [6.275, 9.697, 3.236], [1.515, 11.741, 10.636], [2.051, 3.269, 12.247], [11.916, 7.532, 10.74]]}}, "run_times": ["melt and quench on a learned NEP in LAMMPS, and an anneal on PET-MAD-S 1.6, 6 runs (97 to 103 atoms): 1,035 to 1,344 s each on 4 vCPUs (AMD EPYC).", "r²SCAN+rVV10 relaxation in VASP, 6 runs (97 to 103 atoms): 377 to 1,612 s each on 16 vCPUs (AMD EPYC).", "r²SCAN response to a field in VASP, 4 runs (97 to 103 atoms): 1,789 to 7,834 s each on 16 vCPUs (AMD EPYC, Intel Xeon).", "r²SCAN+rVV10 force constants in VASP, 4 runs (97 to 103 atoms): 529 to 682 s each on 16 vCPUs (AMD EPYC).", "r²SCAN+rVV10 elastic constants in VASP, 6 runs (97 to 103 atoms): 670 to 1,112 s each on 16 vCPUs (AMD EPYC).", "HSE06 levels in VASP, 4 runs (97 to 103 atoms): 130 to 201 s each on 16 vCPUs (AMD EPYC, Intel Xeon).", "r²SCAN optical spectrum in VASP, 4 runs (97 to 103 atoms): 320 to 563 s each on 16 vCPUs (AMD EPYC, Intel Xeon)."]}